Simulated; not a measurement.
{"series": "The Ir–Te system: Hall coefficients", "what_changes": "the structure, and the share of Te where the formulas differ", "about": "These values are gathered from the members' own records, and the series may have further members that aren't given here. A pair of members is compared in the methods that have both. The methods disagree on it if two put it in opposite orders, each by more than any stated margin, and it's otherwise too close to tell if one is within that margin. Signs are counted likewise. A percentage is null where the mean size is within the margin. Agreement between methods doesn't show that they're right.", "quantities": [{"quantity": "the mean weak-field Hall coefficient at 295 K, for equal mean free paths, in 1e-10 m³/C", "methods_and_checks": ["Plane-wave PAW DFT, on perfect crystals at zero pressure, some of which may really be disordered, or stable only at another pressure or temperature. The main method is r²SCAN. Every method takes the main one's 0 K lattice. The transport is semiclassical, and the scattering isn't calculated: all states are assumed to have equal paths. The mean is a third of the Hall tensor's trace, and is negative for electrons. Our Hall coefficients missed their lab check, which was fixed beforehand for equal paths. In 15 nonmagnetic compounds at room temperature, two of them silicides and none an aluminide, the main method's differed from the measured ones by a median 59%, with one sign wrong, and 5 of 14 elements' signs were wrong too. For equal times the compounds' differed by 57%, with no sign wrong. With the phonons' own scattering they differed by 39%, with no sign wrong, in the 14 that gave a value. Most of the measurements are of films or were read off figures, and three doubtful ones were left out. Other studies of three of our worst misses, which we looked for only afterwards, differ from those used by up to tenfold and lie nearer to ours, so these figures may overstate our errors up to twofold."], "members": [{"member": "IrTe2 (C2)", "note": "Dispersion may matter to its structure, and was left out, so any weakly bound layers or chains may lie too far apart. In HSE06 the program warned of a possible lower state, with a gap or unpaired spins, though true metals can get that warning too. None was searched for. The mean Hall coefficient's sign depends on the scattering: r²SCAN's for equal paths is the opposite of that for equal times, and so may be wrong. In r²SCAN its ρλ differs 9.3-fold between directions, so a polycrystal's Hall coefficient can lie far from this mean. In r²SCAN with spin–orbit coupling the run for a better Hall tensor at 295 K gave no value, so it's that of the program's orbits, and may be 10% off or much more.", "r²SCAN": 5.11, "PBEsol": 4.79, "LAK": 5.11, "HSE06": 2.94, "r²SCAN with spin–orbit coupling": 4.96}, {"member": "IrTe2 (C2/m)", "note": "In r²SCAN its ρλ differs 3-fold between directions, so a polycrystal's Hall coefficient can lie far from this mean.", "r²SCAN": -3.42, "PBEsol": -3.75, "LAK": -2.56, "HSE06": -0.339, "r²SCAN with spin–orbit coupling": -4.17}, {"member": "IrTe2 (P-1)", "note": "Dispersion may matter to its structure, and was left out, so any weakly bound layers or chains may lie too far apart. The mean Hall coefficient's sign depends on the scattering: r²SCAN's for equal paths is the opposite of that for equal times, and so may be wrong. In r²SCAN its ρλ differs 5-fold between directions, so a polycrystal's Hall coefficient can lie far from this mean.", "r²SCAN": 3.18, "PBEsol": 3.33, "LAK": 3.25, "HSE06": 3.53, "r²SCAN with spin–orbit coupling": 4.13}, {"member": "IrTe2 (P-3m1)", "note": "Dispersion may matter to its structure, and was left out, so any weakly bound layers or chains may lie too far apart. The mean Hall coefficient's sign depends on the scattering: r²SCAN's for equal paths is the opposite of that for equal times and the phonons' own scattering in r²SCAN, PBEsol and RPBE, and so may be wrong.", "r²SCAN": 2.71, "PBEsol": 2.49, "LAK": 2.55, "HSE06": 2.42, "r²SCAN with spin–orbit coupling": 2.98}], "agreement": {"margin": 0.05, "all methods": {"on_each_member's_sign": {"agree": 4, "disagree": 0}, "on_each_pair's_order": {"agree": 5, "disagree": 1}}, "PBEsol against r²SCAN": {"on_each_member's_sign": {"agree": 4, "disagree": 0}, "on_each_pair's_order": {"agree": 6, "disagree": 0}, "mean_difference": -0.18, "mean_absolute_difference_as_percent_of_the_mean_size": 7.1, "mean_absolute_difference_in_changes_between_members_as_percent_of_their_mean_size": 5.9}, "LAK against r²SCAN": {"on_each_member's_sign": {"agree": 4, "disagree": 0}, "on_each_pair's_order": {"agree": 6, "disagree": 0}, "mean_difference": 0.192, "mean_absolute_difference_as_percent_of_the_mean_size": 7.6, "mean_absolute_difference_in_changes_between_members_as_percent_of_their_mean_size": 12.0}, "HSE06 against r²SCAN": {"on_each_member's_sign": {"agree": 4, "disagree": 0}, "on_each_pair's_order": {"agree": 5, "disagree": 1}, "mean_difference": 0.243, "mean_absolute_difference_as_percent_of_the_mean_size": 40.9, "mean_absolute_difference_in_changes_between_members_as_percent_of_their_mean_size": 62.9}, "r²SCAN with spin–orbit coupling against r²SCAN": {"on_each_member's_sign": {"agree": 4, "disagree": 0}, "on_each_pair's_order": {"agree": 6, "disagree": 0}, "mean_difference": 0.08, "mean_absolute_difference_as_percent_of_the_mean_size": 14.7, "mean_absolute_difference_in_changes_between_members_as_percent_of_their_mean_size": 21.2}}}, {"quantity": "the mean weak-field Hall coefficient at 295 K, for equal relaxation times, in 1e-10 m³/C", "methods_and_checks": ["Plane-wave PAW DFT, on perfect crystals at zero pressure, some of which may really be disordered, or stable only at another pressure or temperature. The main method is r²SCAN. Every method takes the main one's 0 K lattice. The transport is semiclassical, and the scattering isn't calculated: all states are assumed to have equal times. The mean is a third of the Hall tensor's trace, and is negative for electrons. Our Hall coefficients missed their lab check, which was fixed beforehand for equal paths. In 15 nonmagnetic compounds at room temperature, two of them silicides and none an aluminide, the main method's differed from the measured ones by a median 59%, with one sign wrong, and 5 of 14 elements' signs were wrong too. For equal times the compounds' differed by 57%, with no sign wrong. With the phonons' own scattering they differed by 39%, with no sign wrong, in the 14 that gave a value. Most of the measurements are of films or were read off figures, and three doubtful ones were left out. Other studies of three of our worst misses, which we looked for only afterwards, differ from those used by up to tenfold and lie nearer to ours, so these figures may overstate our errors up to twofold."], "members": [{"member": "IrTe2 (C2)", "note": "Dispersion may matter to its structure, and was left out, so any weakly bound layers or chains may lie too far apart. In HSE06 the program warned of a possible lower state, with a gap or unpaired spins, though true metals can get that warning too. None was searched for. The mean Hall coefficient's sign depends on the scattering: r²SCAN's for equal paths is the opposite of that for equal times, and so may be wrong. In r²SCAN its ρλ differs 9.3-fold between directions, so a polycrystal's Hall coefficient can lie far from this mean. In r²SCAN with spin–orbit coupling the run for a better Hall tensor at 295 K gave no value, so it's that of the program's orbits, and may be 10% off or much more.", "r²SCAN": -6.08, "PBEsol": -6.52, "LAK": -5.84, "HSE06": -5.91, "r²SCAN with spin–orbit coupling": -5.34}, {"member": "IrTe2 (C2/m)", "note": "In r²SCAN its ρλ differs 3-fold between directions, so a polycrystal's Hall coefficient can lie far from this mean.", "r²SCAN": -1.82, "PBEsol": -3.05, "LAK": -1.08, "HSE06": 1.31, "r²SCAN with spin–orbit coupling": -2.92}, {"member": "IrTe2 (P-1)", "note": "Dispersion may matter to its structure, and was left out, so any weakly bound layers or chains may lie too far apart. The mean Hall coefficient's sign depends on the scattering: r²SCAN's for equal paths is the opposite of that for equal times, and so may be wrong. In r²SCAN its ρλ differs 5-fold between directions, so a polycrystal's Hall coefficient can lie far from this mean.", "r²SCAN": -0.134, "PBEsol": -0.448, "LAK": 0.231, "HSE06": 0.361, "r²SCAN with spin–orbit coupling": 1.65}, {"member": "IrTe2 (P-3m1)", "note": "Dispersion may matter to its structure, and was left out, so any weakly bound layers or chains may lie too far apart. The mean Hall coefficient's sign depends on the scattering: r²SCAN's for equal paths is the opposite of that for equal times and the phonons' own scattering in r²SCAN, PBEsol and RPBE, and so may be wrong.", "r²SCAN": -0.213, "PBEsol": -0.249, "LAK": -0.113, "HSE06": 0.255, "r²SCAN with spin–orbit coupling": 0.126}], "agreement": {"margin": 0.05, "all methods": {"on_each_member's_sign": {"agree": 1, "disagree": 3}, "on_each_pair's_order": {"agree": 3, "disagree": 3}}, "PBEsol against r²SCAN": {"on_each_member's_sign": {"agree": 4, "disagree": 0}, "on_each_pair's_order": {"agree": 5, "disagree": 1}, "mean_difference": -0.505, "mean_absolute_difference_as_percent_of_the_mean_size": 24.5, "mean_absolute_difference_in_changes_between_members_as_percent_of_their_mean_size": 19.1}, "LAK against r²SCAN": {"on_each_member's_sign": {"agree": 3, "disagree": 1}, "on_each_pair's_order": {"agree": 6, "disagree": 0}, "mean_difference": 0.361, "mean_absolute_difference_as_percent_of_the_mean_size": 17.5, "mean_absolute_difference_in_changes_between_members_as_percent_of_their_mean_size": 10.5}, "HSE06 against r²SCAN": {"on_each_member's_sign": {"agree": 1, "disagree": 3}, "on_each_pair's_order": {"agree": 4, "disagree": 2}, "mean_difference": 1.07, "mean_absolute_difference_as_percent_of_the_mean_size": 51.7, "mean_absolute_difference_in_changes_between_members_as_percent_of_their_mean_size": 45.8}, "r²SCAN with spin–orbit coupling against r²SCAN": {"on_each_member's_sign": {"agree": 2, "disagree": 2}, "on_each_pair's_order": {"agree": 6, "disagree": 0}, "mean_difference": 0.441, "mean_absolute_difference_as_percent_of_the_mean_size": 48.1, "mean_absolute_difference_in_changes_between_members_as_percent_of_their_mean_size": 46.6}}}, {"quantity": "the transverse magnetoresistance at 295 K, in 10 T and for a path of 10 nm, in %", "methods_and_checks": ["Plane-wave PAW DFT, on perfect crystals at zero pressure, some of which may really be disordered, or stable only at another pressure or temperature. The main method is r²SCAN. Every method takes the main one's 0 K lattice. The transport is semiclassical, and the scattering isn't calculated: all states are assumed to have equal paths. It's a mean over three axes at right angles, and has no lab check."], "members": [{"member": "IrTe2 (C2)", "note": "Dispersion may matter to its structure, and was left out, so any weakly bound layers or chains may lie too far apart. In HSE06 the program warned of a possible lower state, with a gap or unpaired spins, though true metals can get that warning too. None was searched for.", "r²SCAN": 3.8, "PBEsol": 4.0, "LAK": 3.9, "HSE06": 4.0, "r²SCAN with spin–orbit coupling": 4.1}, {"member": "IrTe2 (C2/m)", "r²SCAN": 0.91, "PBEsol": 1.1, "LAK": 0.86, "HSE06": 0.78, "r²SCAN with spin–orbit coupling": 0.87}, {"member": "IrTe2 (P-1)", "note": "Dispersion may matter to its structure, and was left out, so any weakly bound layers or chains may lie too far apart.", "r²SCAN": 3.3, "PBEsol": 3.5, "LAK": 3.2, "HSE06": 2.9, "r²SCAN with spin–orbit coupling": 2.1}, {"member": "IrTe2 (P-3m1)", "note": "Dispersion may matter to its structure, and was left out, so any weakly bound layers or chains may lie too far apart.", "r²SCAN": 0.71, "PBEsol": 0.72, "LAK": 0.72, "HSE06": 0.72, "r²SCAN with spin–orbit coupling": 0.45}], "agreement": {"margin": 0.01, "all methods": {"on_each_member's_sign": {"agree": 4, "disagree": 0}, "on_each_pair's_order": {"agree": 6, "disagree": 0}}, "PBEsol against r²SCAN": {"on_each_member's_sign": {"agree": 4, "disagree": 0}, "on_each_pair's_order": {"agree": 6, "disagree": 0}, "mean_difference": 0.15, "mean_absolute_difference_as_percent_of_the_mean_size": 6.9, "mean_absolute_difference_in_changes_between_members_as_percent_of_their_mean_size": 5.0}, "LAK against r²SCAN": {"on_each_member's_sign": {"agree": 4, "disagree": 0}, "on_each_pair's_order": {"agree": 6, "disagree": 0}, "mean_difference": -0.01, "mean_absolute_difference_as_percent_of_the_mean_size": 3.0, "mean_absolute_difference_in_changes_between_members_as_percent_of_their_mean_size": 5.7}, "HSE06 against r²SCAN": {"on_each_member's_sign": {"agree": 4, "disagree": 0}, "on_each_pair's_order": {"agree": 6, "disagree": 0}, "mean_difference": -0.08, "mean_absolute_difference_as_percent_of_the_mean_size": 8.5, "mean_absolute_difference_in_changes_between_members_as_percent_of_their_mean_size": 16.6}, "r²SCAN with spin–orbit coupling against r²SCAN": {"on_each_member's_sign": {"agree": 4, "disagree": 0}, "on_each_pair's_order": {"agree": 6, "disagree": 0}, "mean_difference": -0.3, "mean_absolute_difference_as_percent_of_the_mean_size": 20.6, "mean_absolute_difference_in_changes_between_members_as_percent_of_their_mean_size": 40.5}}}]}